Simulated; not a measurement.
{"formula": "MgV2Se4", "space_group": "C2/m", "property": "magnetic ground state among collinear orders", "method": {"name": "r²SCAN", "program": "dft", "known_error": "On insulators without a U in our tests, it told rightly whether a magnet has a net moment or is an antiferromagnet in 124 of 135, missed measured ordered moments by 0.4 μB on average, and gave an order to 9 of 22 that really have none. Its competing phases and elements may have used any of our builds. Put on one zero, their energies agreed within 0.13 meV per atom in nine of ten, but about one magnetic run in fifty ended in another state."}, "notes": ["The moments are spins alone, and a site's is that within a sphere whose radius is about 0.4 of its atom's shortest bond.", "A label such as Se1 counts that element's sites, in the structure's order."], "caution": "Some of these results are doubtful; see the notes after them.", "structure": {"cell": {"a": 13.699, "b": 3.697, "c": 6.237, "beta": 114.32}, "sites": [["Mg", "2a", 0, 0, 0], ["V", "4i", 0.2555, 0, 0.2953], ["Se", "4i", 0.1223, 0, 0.4679], ["Se", "4i", 0.3565, 0, 0.0115]], "relaxed_in": "r²SCAN", "starting_structure": "a calculated one from the Alexandria database"}, "values": {"magnetic_order": "ferromagnetic", "kind_of_order_is_decided_in_this_method": true, "net_moment_μB_per_formula_unit": 4.0, "magnetisation_T": 0.32, "site_moments_μB": {"V": 1.87, "Se1": -0.11, "Se2": -0.07}, "list_of_orders": [{"order": "parallel spins", "energy_meV_per_magnetic_atom": 0}, {"order": "spins opposed in none of the V–V pairs at 3.21 Å, none at 4.07 Å and all at 6.11 Å", "energy_meV_per_magnetic_atom": 4.1}, {"order": "spins opposed in none of the V–V pairs at 3.21 Å, all at 4.07 Å and all at 6.11 Å", "energy_meV_per_magnetic_atom": 15.8}, {"order": "spins opposed in none of the V–V pairs at 3.21 Å, all at 4.07 Å and none at 6.11 Å", "energy_meV_per_magnetic_atom": 16.1}, {"order": "spins opposed in all of the V–V pairs at 3.21 Å, all at 4.07 Å and all at 6.11 Å", "energy_meV_per_magnetic_atom": 246}]}, "ground_state": {"method": "r²SCAN", "program": "dft", "energy_above_hull_meV_per_atom": 11}, "notes_on_the_results": {"notes": ["By their coarse meshes of k-points, the list's energies can be several meV off.", "This is the lowest state found from 13 collinear starts. The list's distances and energies, per V, are from rougher runs with fewer k-points, on the structure relaxed from parallel spins. With the full k-points, and relaxed only where that promised a gain, the best other state lies 4.0 meV per V higher. The list leaves out further states, from +143 up.", "Without a U, the gap in r²SCAN of a compound with moments on an open d shell can be several times too narrow."]}}